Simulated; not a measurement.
{"formula": "Bi2SnTe4", "space_group": "R-3m", "property": "surface energy and band edges", "of": {"face": "(1 0 -1 7)", "termination": "Te, with Bi2SnTe2 at 0.25 Å beneath it as cut"}, "method": {"name": "r²SCAN+rVV10 on a slab, with HSE06 for the band edges that are marked so", "program": "dft", "known_error": "In our tests on ten faces, ionisation energies were on average 0.4 eV off in HSE06 and 0.8 in r²SCAN, and up to 1.1 and 1.7 too low (MgO), and seven faces' affinities 0.3 and 0.4 eV off on average, and up to 0.9 and 1.2; the surface energy is untested."}, "notes": ["Layers, chains or molecules can stay where the learned potential left them, with forces under the limit, so the outer atoms' moves are unsure.", "The cut breaks 5.4 Bi–Te (3.06 to 3.27 Å) and 2.7 Sn–Te (3.15 Å) bonds per nm², for the two new faces together.", "The slab is bare and stoichiometric. A learned potential (PET-OMat) chose its cut and starting positions, from which r²SCAN+rVV10 relaxed it, with its middle held. A reconstruction may have been missed.", "The remaining notes are on the crystal's structure and ground state.", "Without spin–orbit coupling, the gap in r²SCAN+rVV10 of a compound of Pb, Bi or Po can be far wider than the real one, as it is in PbTe and Bi₂Te₃.", "With spin–orbit coupling a gap in r²SCAN+rVV10 is usually too narrow, so it needn't be nearer the real one than the gap without."], "caution": "Some of these results are doubtful; see the notes after them.", "values": {"surface_energy_J_per_m2": 0.38, "ionisation_energy_eV": 4.74, "electron_affinity_eV": 4.05, "ionisation_energy_hse06_eV": 4.82, "electron_affinity_hse06_eV": 3.99, "gap_at_face_eV": 0.7, "tensile_surface_stress_averaged_over_directions_N_per_m": -0.1, "outer_atoms_move_out_from_slab_middle_A": {"Te": -0.05}}, "structure": {"cell": {"a": 4.416, "c": 42.382}, "sites": [["Bi", "6c", 0, 0, 0.4253], ["Sn", "3a", 0, 0, 0], ["Te", "6c", 0, 0, 0.132], ["Te", "6c", 0, 0, 0.2897]], "relaxed_in": "r²SCAN+rVV10", "starting_structure": "a calculated one from the Materials Project", "slab": {"atoms": 42, "thickness_A": 19.4, "surface_cell": {"a": 4.42, "b": 16.86, "gamma": 97.5}}}, "ground_state": {"method": "r²SCAN+rVV10", "program": "dft", "energy_above_hull_meV_per_atom": 0, "magnetic_order": "none"}, "notes_on_the_results": {"notes": ["The values leave out spin–orbit coupling, which takes the crystal's gap from 0.70 to 0.00 eV, and can move both band edges. If it inverts the bands, the real face may have states that cross the gap.", "Another cut of this face gives 0.4 J/m².", "The remaining notes are on the crystal's structure and ground state.", "Learned potentials relaxed some other structures of this formula and put them higher, and DFT didn't calculate them, so one may still be lower."]}, "run_times": {"this_property": ["The learned potential PET-OMat, first guess at the structure, which DFT may not use (7 atoms): 11 s on 4 vCPUs (AMD EPYC).", "The learned potential PET-OMat, screening and relaxations of candidate slabs, 3 runs (at most 128 atoms): from 47 s (1 face) to 3.1 min (15 faces) on 16 vCPUs (AMD EPYC), summing to 4.7 min.", "r²SCAN+rVV10 relaxation in a fixed cell (7 atoms, 25 k-points, cell with vacuum, 4 steps): 8 s on 4 vCPUs (AMD EPYC).", "r²SCAN+rVV10 relaxation in a fixed cell, 7 runs (cell with vacuum): from 12 s (14 atoms, 25 k-points, 4 steps) to 3.0 min (84 atoms, 6 k-points, 7 steps) on 16 vCPUs (AMD EPYC), summing to 8.2 min.", "r²SCAN+rVV10 single point, 7 runs: from 7 s (7 atoms, 16 k-points, cell with vacuum) to 36 s (28 atoms, 4 k-points, cell with vacuum) on 4 vCPUs (AMD EPYC), summing to 2.1 min.", "r²SCAN+rVV10 single point, 9 runs: from 10 s (7 atoms, 154 k-points) to 2.3 min (84 atoms, 8 k-points, cell with vacuum) on 16 vCPUs (AMD EPYC), summing to 6.7 min.", "r²SCAN+rVV10 single point with band energies, 4 runs (cell with vacuum): from 10 s (14 atoms, 49 k-points, bands at 16 k-points) to 4.6 min (84 atoms, 8 k-points, bands at 17 k-points) on 16 vCPUs (AMD EPYC), summing to 8.4 min.", "r²SCAN+rVV10 single point with band energies (7 atoms, 100 k-points, bands at 1 k-point): 7 s on 4 vCPUs (AMD EPYC).", "HSE06 single point with band energies (7 atoms, 100 k-points, bands at 6 k-points): 28 s on 16 vCPUs (AMD EPYC).", "HSE06 single point, 4 runs (cell with vacuum): from 13 s (7 atoms, 16 k-points) to 2.7 min (56 atoms, 2 k-points) on 16 vCPUs (AMD EPYC), summing to 5.6 min.", "Together these used 9.3 vCPU-hours.", "These runs were for 4 cuts of its faces together."]}}